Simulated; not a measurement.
{"formula": "Ag2HgSiO4", "space_group": "Fmm2", "property": "infrared spectrum", "method": {"name": "r²SCAN, from the harmonic vibrations at Γ and the Born charges", "program": "dft", "known_error": "In our tests of r²SCAN on 200 measured infrared and Raman lines of 41 crystals, half of the frequencies were within 1.6% and nine in ten within 7%, soft ones worst, but no intensity was compared with a measurement."}, "notes": ["By symmetry, the optical modes are 3A2, seen in Raman spectra alone; and 6A1 + 6B1 + 6B2, seen in both Raman and infrared spectra.", "Only a few kinds of bond are examined in naming a mode's motion, so it may also stretch others.", "The lines are at their harmonic, transverse frequencies, and a negative one is imaginary. Stability away from Γ wasn't calculated. Intensities are areas, averaged over directions and for a mole of the formula as it's written. A relative one has the largest as 100, and is null where symmetry forbids the line. Brackets give the direction of the field that is absorbed. Only the main shares of the kinetic energy are given.", "The remaining notes are on the crystal's structure and ground state.", "r²SCAN puts Cu's and Ag's filled d levels too high, so such a compound's gap is typically 0.8 to 1.5 eV too narrow, and can close."], "caution": "Some of these results are doubtful; see the notes after them.", "structure": {"cell": {"a": 6.554, "b": 6.69, "c": 10.486}, "sites": [["Ag", "8b", 0.25, 0.25, 0], ["Hg", "4a", 0, 0, 0.2172], ["Si", "4a", 0, 0, 0.7628], ["O", "8c", 0, 0.1924, 0.6644], ["O", "8d", 0.2049, 0, 0.8502]], "relaxed_in": "r²SCAN", "starting_structure": "a calculated one from the Alexandria database"}, "values": {"infrared_active_lines": 18, "strongest_line_cm-1": null}, "ground_state": {"method": "r²SCAN", "program": "dft", "energy_above_hull_meV_per_atom": 81, "magnetic_order": "none"}, "notes_on_the_results": {"notes": ["In r²SCAN the gap is only 0.09 eV, under our limit of 0.1 eV, below which the response to a field may not be converged. So the spectrum's numbers are only as calculated, and none but the number of lines counts as a value.", "The Born charges, as means over directions and each element's atoms, are 1.34 for Ag, 2.44 for Hg, 3.08 for Si and −2.05 for O. A line's dipole needn't follow from the mean Born charges, since their principal values run from 1.12 to 1.63 for Ag, from 1.83 to 3.09 for Hg and from −3.05 to −1.53 for O.", "The lowest frequency is too near zero to tell whether the crystal would distort, since for such a vibration a real one under 20 cm⁻¹ can't be told from an imaginary one.", "The highest longitudinal wave lies at 935 cm⁻¹.", "Spin–orbit coupling closes the gap in r²SCAN, so these values, which leave it out, may be far off.", "The remaining notes are on the crystal's structure and ground state.", "Spin–orbit coupling takes the ground state's density of states at the Fermi level from 0.00 to 0.03 per eV per atom."]}, "run_times": {"this_property": ["r²SCAN DFPT Γ-point phonons, permittivity and Born charges with their ground state (8 atoms, 360 k-points, further k-points of its own for the field's response): 8.4 min on 4 vCPUs (Intel Xeon 6975P-C).", "r²SCAN DFPT Γ-point phonons with their ground state (8 atoms, 1,536 k-points): 70 s on 16 vCPUs (AMD EPYC).", "Together these used 52 vCPU-minutes."]}}